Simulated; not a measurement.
{"formula": "Nb2MnCo3", "space_group": "R-3m", "property": "orbital make-up of the electronic states", "method": {"name": "r²SCAN, with Löwdin's projections of the states", "program": "our DFT code", "known_error": "In our tests on 61 crystals, our DFT code and VASP agreed within 0.05 eV on a centre and 1 point on a share nine times in ten, but another choice of orbitals often changes a share by 10 to 60% of itself, and typically moves a centre by 0.1 eV, or by 0.3 for an early metal's d and 0.7 for a metal's p."}, "notes": ["Our DFT code projects the states on free atoms' orbitals, made orthogonal by Löwdin's method, and our own script averages over energy, so counts and shares are approximate.", "A shell's centre is the mean energy of the middle 80% of its filled states, over all its element's atoms, and its marks are the means around their 10% and 90% points. Its count includes its share of the bonds, so a formally empty shell has one too.", "Energies are from the Fermi level, and states are counted down to −12 eV, or −17 for Nb 4d. A shell may have gaps between its marks, so its centre is a mean and needn't be a level. Weight in a distant band can pull a mark far out, and the centre too.", "Densities of states are of both spins, and are converged to about 5%, except beside narrow peaks and in dips. Those at the Fermi level are averaged over about 0.1 eV, so beside a steep edge they take in its tail.", "The rest of the states lies in shells that aren't named, such as most elements' outer s, or in no orbital, as between the atoms. Most metals' empty p shells aren't projected on, so their neighbours' counts and shares take in part of that weight.", "The remaining notes are on the crystal's structure and ground state.", "r²SCAN puts the magnetic metals Cr, Fe and Co too low in energy beside many of their compounds, so one that has been made can seem unstable, most of all where that element is among its competing phases.", "r²SCAN can give a metal moments that are too large, or that the real one lacks, and can choose the wrong order."], "caution": "The crystal's structure or ground state is in some doubt; see the notes after the results.", "structure": {"cell": {"a": 4.859, "c": 11.618}, "sites": [["Nb", "6c", 0, 0, 0.3738], ["Mn", "3a", 0, 0, 0], ["Co", "9d", 0.5, 0, 0.5]], "relaxed_in": "r²SCAN", "starting_structure": "a calculated one from the Alexandria database"}, "values": {"filled_shells": {"Nb 4d": {"electrons_per_atom": 4.4, "centre_eV": -2.46, "lower_mark_eV": -4.8, "upper_mark_eV": -0.5}, "Mn 3d": {"electrons_per_atom": 5.8, "centre_eV": -2.62, "lower_mark_eV": -4.6, "upper_mark_eV": -0.9}, "Co 3d": {"electrons_per_atom": 7.8, "centre_eV": -2.56, "lower_mark_eV": -4.3, "upper_mark_eV": -0.8}}, "states_at_the_fermi_level_per_eV_per_atom": 0.94, "mean_states_per_eV_per_atom_in_ranges_from_the_fermi_level": {"−1.5 to 0 eV": 1.09, "−0.3 to 0 eV": 0.88, "0 to 0.3 eV": 1.1, "0 to 1.5 eV": 1.04}, "shares_at_the_fermi_level_percent": {"Co 3d": 45, "Nb 4d": 36, "Mn 3d": 8, "the rest": 10}, "states_at_the_fermi_level_per_eV_per_atom_of_its_element": {"Nb 4d": 1.02, "Mn 3d": 0.47, "Co 3d": 0.86}}, "ground_state": {"method": "r²SCAN", "program": "our DFT code", "energy_above_hull_meV_per_atom": 122, "magnetic_order": "antiferromagnetic", "kind_of_order_is_decided_in_this_method": false}, "notes_on_the_results": {"notes": ["Within 1.5 eV of the Fermi level the density of states, per eV and atom and averaged over about 0.1 eV, is highest (1.44) at +0.35 eV. Within 1.5 eV of the Fermi level it is lowest (0.82) at +1.35 eV.", "The remaining notes are on the crystal's structure and ground state.", "The magnetic order is undecided, since the lowest states are too close to rank with confidence.", "In its magnetic order, a distortion strains the crystal by up to 1.7% and shifts atoms by up to 0.05 Å, which is averaged out in the structure that is given."]}, "run_times": {"this_property": ["Our DFT code, r²SCAN single point with density of states (12 atoms, 9×9×9 k-mesh, 17×17×17 k-mesh for the density of states, spin-polarised): 5.8 min on 16 vCPUs (AMD EPYC)."]}}